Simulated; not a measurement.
{"formula": "In3CrF6", "space_group": "R-3", "property": "surface energy and band edges", "of": {"face": "(1 2 -3 2)", "termination": "In (out of InF2), with In at 1.37 Å, F (out of InF2) at 1.88 Å, F at 2.14 Å, InF (out of InF2) at 2.69 Å, 2 F at 2.89 Å, F at 3.41 Å, In2Cr2 at 3.64 Å, F at 3.88 Å, In at 4.07 Å, 2 F at 4.40 Å, 2 F (out of InF2) at 4.60 Å and F at 4.84 Å beneath it as cut"}, "method": {"name": "r²SCAN+U (U = 1 eV on Cr) on a slab", "program": "dft"}, "notes": ["The cut isn't flat, but goes round some atoms.", "With a U, the d or f electrons at a face may have several states, and no other was sought.", "The slab is bare and stoichiometric. A learned potential (PET-OMat) chose its cut and starting positions, from which r²SCAN+U relaxed it, with its middle held.", "The remaining notes are on the crystal's structure and ground state.", "In our tests on five chlorides and bromides, the gap in r²SCAN with a U was up to 1.5 eV too narrow. We have tested no fluoride, whose gap may be several eV too narrow.", "r²SCAN+U can choose the wrong magnetic order, or give one to a crystal that really has none."], "caution": "Some of these results are doubtful; see the notes after them.", "structure": {"cell": {"a": 8.914, "c": 14.353}, "sites": [["In", "18f", 0.0294, 0.2395, 0.2502], ["Cr", "3a", 0, 0, 0], ["Cr", "3b", 0, 0, 0.5], ["F", "18f", 0.0898, 0.2071, 0.5738], ["F", "18f", 0.0991, 0.8951, 0.9223]], "relaxed_in": "r²SCAN+U (U = 1 eV on Cr)", "starting_structure": "a calculated one from the Alexandria database", "slab": {"atoms": 120, "thickness_A": 16.2, "surface_cell": {"a": 10.86, "b": 11.35, "gamma": 81.0}}}, "values": {"surface_energy_J_per_m2": null, "ionisation_energy_eV": null, "electron_affinity_eV": null}, "ground_state": {"method": "r²SCAN+U", "program": "dft", "energy_above_hull_meV_per_atom": 20, "magnetic_order": "ferromagnetic", "kind_of_order_is_decided_in_this_method": false}, "notes_on_the_results": {"notes": ["More than 3.5 Å below the face, neighbouring atoms move 1.5 Å against each other as the slab relaxes, so it may no longer be a piece of this crystal. So its figures are unreliable, and none is given as a value.", "The cut breaks 4.9 In–F (2.45 Å) bonds per nm², besides 11.5 In–F (2.74 to 2.85 Å) contacts, for the two new faces together.", "The remaining notes are on the crystal's structure and ground state.", "The magnetic order is undecided, since the lowest states are too close to rank with confidence.", "The gap depends on the order: in r²SCAN+U and on the same k-points, another state, with opposed spins and no net moment, has a gap that is 0.18 eV wider."], "on_the_method": {"known_error": "None applies, since it gives no value."}}, "run_times": {"this_property": ["The learned potential PET-OMat, first guess at the structure, which DFT may not use (20 atoms): 8 s on 4 vCPUs (AMD EPYC).", "The learned potential PET-OMat, screening and relaxations of candidate slabs, 4 runs: from 2.0 min (at most 96 atoms, 1 face) to 8.5 min (at most 96 atoms, 13 faces) on 16 vCPUs (AMD EPYC), summing to 19 min.", "r²SCAN+U relaxation in a fixed cell, 10 runs (spin-polarised, cell with vacuum): from 50 s (40 atoms, 6 k-points, 7 steps) to 5.5 min (120 atoms, 4 k-points, 11 steps) on 16 vCPUs, summing to 26 min.", "r²SCAN+U single point, 14 runs (spin-polarised): from 14 s (40 atoms, 4 k-points, cell with vacuum) to 3.0 min (120 atoms, 4 k-points, cell with vacuum) on 16 vCPUs, summing to 14 min.", "r²SCAN+U single point, 2 runs (20 atoms, spin-polarised): 21 s (36 k-points) and 56 s (45 k-points) on 4 vCPUs.", "r²SCAN+U single point with band energies, 4 runs (spin-polarised, cell with vacuum): from 3.1 min (100 atoms, 6 k-points, bands at 17 k-points) to 5.5 min (120 atoms, 4 k-points, bands at 14 k-points) on 16 vCPUs, summing to 18 min.", "r²SCAN+U single point with band energies (20 atoms, 3×3×3 k-mesh, bands at 1 k-point, spin-polarised): 10 s on 4 vCPUs (AMD EPYC).", "HSE06 single point with band energies (20 atoms, 3×3×3 k-mesh, bands at 4 k-points, spin-polarised): 51 s on 16 vCPUs (AMD EPYC).", "HSE06 single point, 3 runs (4 k-points, spin-polarised, cell with vacuum): from 3.0 min (60 atoms) to 18 min (80 atoms) on 16 vCPUs, summing to 25 min.", "Together these used 27 vCPU-hours.", "These runs were for 6 cuts of its faces together."]}}